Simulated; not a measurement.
{"title": "On GaF₃(01-12) at its fivefold site, one Ga atom takes 2 H in exchange for the surface's halide", "sort": "ligand exchange", "process": "A model of a step in thermal atomic layer etching. Materials and reagents are varied systematically, so this pair needn't be a known or workable etch.", "surface": "GaF₃(01-12) at its fivefold site. The reacting atom is one of the top Ga atoms, chosen for its low coordination. It starts with 5 F as neighbours, of which no F is terminal.", "notation": "Each energy is that of its equation's right side less the left, so it's negative where energy is released. What isn't in square brackets is a gas.", "series": [{"series": "On fluorides and fluorinated surfaces, a metal atom takes 2 H in exchange for the surface's halide", "what_changes": "the surface", "here": "GaF₃(01-12) at its fivefold site"}, {"series": "On surfaces of GaF₃, a metal atom takes 2 H in exchange for the surface's halide", "what_changes": "the face or the site", "here": "GaF₃(01-12) at its fivefold site"}, {"series": "On the fivefold site of the (01-12) face of a trifluoride of corner-sharing octahedra, a metal atom takes 2 H in exchange for the surface's halide", "what_changes": "the compound", "here": "GaF₃"}, {"series": "On GaF₃(01-12) at its fivefold site, one Ga atom takes 2 of an anionic ligand in exchange for the surface's halide", "what_changes": "the ligand", "here": "H"}, {"series": "On GaF₃(01-12) at its fivefold site, one Ga atom takes one H after another", "what_changes": "their number", "here": 2}], "method": {"slab": "The slab was cut from the crystal, at r²SCAN+rVV10's lattice, as a stoichiometric and nonpolar one whose ending the learned potential PET-MAD chose. Both its sides were relaxed in r²SCAN+rVV10 before its lowest atoms were held. For this record DFT relaxed all but the 56 held atoms of the slab's 192 (Ga₄₈F₁₄₄), in a periodic cell of 14.21 by 14.21 Å at 86° (2.01 nm²) that is 30 Å high.", "dft": "Plane-wave PAW DFT in our DFT code, with a cutoff of 570 eV (around which the plane waves fade out), the Γ point alone, Gaussian smearing of 0.02 eV and a dipole correction. Each gas is one molecule in a box, at the same cutoff. Structures were converged on r²SCAN+rVV10's own forces, to 0.03 eV/Å unless a doubt says otherwise, by our optimiser, in which a learned potential only chooses the next point. Each energy is then a single point with a search for lower electronic states, magnetic ones included. The values in HSE06-D3(BJ), rev-vdW-DF2, RPBE and ωB97M-V are such single points on r²SCAN+rVV10's structures, and not those methods' own minima or saddles. RPBE has no dispersion term, so can put a state that dispersion binds, as it does a large adsorbed molecule, far too high.", "search": "Each changed surface was searched with the potential PET-MAD-S 1.6, learned from r²SCAN without spin, with D3(BJ) added, in 144 to 480 relaxations from random starts, short hot dynamics, ligands placed anew and hops of anions. Only forms in which every ligand is whole and bonded to the reacting atom, and no other metal atom has moved by over 1.6 Å, were counted. Those counts include a deeper search, from new starts and with more moves of anions, for the surface with 2 H on its Ga atom and 2 F fewer and the surface without its Ga atom and 3 F. The vacancy was also searched without the limit on moves. More starts were then made from these states' forms and their relatives' (with other ligands, or more or fewer, on this slab or a like one), and most were first relaxed and ranked with a second learned potential. Such a start led DFT to the given form of [the surface without its Ga atom and 3 F, with its other metal atoms free to change sites]. This record's counts and times leave out that ranking, and the starts that weren't kept. Molecules' shapes and spins were searched with the learned potential OrbMol-v2. DFT relaxed the lowest one or few of each, and its own lowest is given. A lower form may exist.", "crystal": "The bulk crystal is GaF₃ in the space group R-3c, relaxed in r²SCAN+rVV10, with a 5×5×5 mesh of k-points."}, "known_errors": ["This sort missed our check against the temperatures at which chlorosilanes and TiCl₄ begin to etch fluoride powders, which tests only an order. Over 17 cases, the energy of an atom's whole removal from one flat face in r²SCAN+rVV10 put 28 of 38 like pairs (74%) in the measured order, where the mark was 75% and chance gives 50%. Those cases rest on seven slabs, and no other ligand or sort of surface was tested.", "A search with twice the effort and another seed led DFT to a form of one of the changed surfaces over 0.1 eV lower in 11 of 46 repeated cases (by up to 1.33 eV). Those repeats were made without any deeper search. On halides, slabs with 1.5 to 2.1 times the atoms changed 12 cases' energies by 0.076 eV on average (2.1% of their mean size), and by at most 0.22. VASP, on the same structures and where it found the same total moments, changed 26 cases' energies by 0.035 eV on average (1.3% of their mean size), and by at most 0.18. A finer k-mesh changed 24 cases' energies by 0.007 eV on average (0.2% of their mean size), and by at most 0.08.", "With two or more ligands on the atom, one search alone can miss a far lower form. ", "Molecules and crystals passed our check of the changes between like cases, against measured or tabulated enthalpies, which include the vibrations that these energies lack. r²SCAN+rVV10's mean errors, with their shares of the enthalpies' mean size, were 0.17 eV (5%) for 19 sublimations of halides, 0.10 eV (9%) for 13 gaseous dimers and adducts, 0.31 eV (33%) for 9 gas reactions that each exchange two to four F for Cl (half of it from InF₃ alone) and 0.33 eV (35%) for 4 reactions that form gaseous acetylacetonates. In the first two groups its values mostly lie above the enthalpies. On r²SCAN+rVV10's structures the four shares were 4, 8, 50 and 52% in HSE06-D3(BJ); 11, 10, 39 and 46% in rev-vdW-DF2; 43, 42, 41 and 53% in RPBE; 4, 5, 35 and 24% in ωB97M-V.", "Energies are electronic ones, extrapolated to no smearing, with no zero-point, thermal or entropy terms and no spin–orbit coupling. They hold for this slab and coverage, and the slab's size wasn't varied for this case.", "These are differences between minima. No barrier was calculated, nor any decomposition of the ligands, and each gas is the one written molecule, though some would condense or form larger ones."], "values": [{"quantity": "energy to take up the last ligand from its acid", "definition": "[the surface with 1 H on its Ga atom and 1 F fewer] + H₂ → [the surface with 2 H on its Ga atom and 2 F fewer] + HF", "eV": {"r²SCAN+rVV10": 1.41, "HSE06-D3(BJ)": 1.21, "rev-vdW-DF2": 1.19, "RPBE": 1.08, "ωB97M-V": 1.29}, "agreement": "The 4 methods with dispersion agree on the sign, and span 0.22 eV, or 16% of r²SCAN+rVV10's value. RPBE, without dispersion, has the same sign as r²SCAN+rVV10."}, {"quantity": "energy for the atom to leave with its ligands", "definition": "[the surface with 2 H on its Ga atom and 2 F fewer] → [the surface without its Ga atom and 3 F] + GaH₂F", "eV": {"r²SCAN+rVV10": 3.02, "HSE06-D3(BJ)": 2.68, "rev-vdW-DF2": 2.39, "RPBE": 1.19, "ωB97M-V": 2.81}, "agreement": "The 4 methods with dispersion agree on the sign, and span 0.63 eV, or 21% of r²SCAN+rVV10's value. RPBE, without dispersion, has the same sign as r²SCAN+rVV10."}, {"quantity": "energy for the atom to leave as its plain halide", "definition": "[the starting surface] → [the surface without its Ga atom and 3 F] + GaF₃", "eV": {"r²SCAN+rVV10": 4.76, "HSE06-D3(BJ)": 4.23, "rev-vdW-DF2": 3.73, "RPBE": 2.28, "ωB97M-V": 4.55}, "agreement": "The 4 methods with dispersion agree on the sign, and span 1.03 eV, or 22% of r²SCAN+rVV10's value. RPBE, without dispersion, has the same sign as r²SCAN+rVV10."}, {"quantity": "energy of the whole removal from this site", "definition": "[the starting surface] + 2 H₂ → [the surface without its Ga atom and 3 F] + GaH₂F + 2 HF", "eV": {"r²SCAN+rVV10": 5.81, "HSE06-D3(BJ)": 5.0, "rev-vdW-DF2": 4.68, "RPBE": 3.12, "ωB97M-V": 5.4}, "agreement": "The 4 methods with dispersion agree on the sign, and span 1.13 eV, or 19% of r²SCAN+rVV10's value. RPBE, without dispersion, has the same sign as r²SCAN+rVV10."}, {"quantity": "energy of the vacancy's healing", "definition": "[the surface without its Ga atom and 3 F] → [the surface without its Ga atom and 3 F, with its other metal atoms free to change sites]", "eV": {"r²SCAN+rVV10": -1.06, "HSE06-D3(BJ)": -1.05, "rev-vdW-DF2": -1.06, "RPBE": -1.36, "ωB97M-V": -1.1}, "agreement": "The 4 methods with dispersion agree on the sign, and span 0.05 eV, or 5% of r²SCAN+rVV10's value. RPBE, without dispersion, has the same sign as r²SCAN+rVV10."}, {"quantity": "energy of the whole removal from the bulk crystal", "definition": "[one Ga atom's share of the bulk crystal] + 2 H₂ → GaH₂F + 2 HF", "eV": {"r²SCAN+rVV10": 3.98, "HSE06-D3(BJ)": 3.3, "rev-vdW-DF2": 3.16, "RPBE": 1.98, "ωB97M-V": 3.6}, "agreement": "The 4 methods with dispersion agree on the sign, and span 0.82 eV, or 21% of r²SCAN+rVV10's value. RPBE, without dispersion, has the same sign as r²SCAN+rVV10."}, {"quantity": "dimerisation energy of the product", "definition": "2 GaH₂F → (GaH₂F)₂", "eV": {"r²SCAN+rVV10": -1.85, "HSE06-D3(BJ)": -1.66, "rev-vdW-DF2": -1.53, "RPBE": -1.21, "ωB97M-V": -1.73}, "agreement": "The 4 methods with dispersion agree on the sign, and span 0.32 eV, or 17% of r²SCAN+rVV10's value. RPBE, without dispersion, has the same sign as r²SCAN+rVV10."}, {"quantity": "energy to take up the last ligand from another reagent", "definition": "[the surface with 1 H on its Ga atom and 1 F fewer] + SiH₄ → [the surface with 2 H on its Ga atom and 2 F fewer] + SiH₃F", "eV": {"r²SCAN+rVV10": 0.25, "HSE06-D3(BJ)": 0.21, "rev-vdW-DF2": 0.09, "RPBE": 0.11, "ωB97M-V": 0.19}, "agreement": "The 4 methods with dispersion agree on the sign, and span 0.16 eV, or 64% of r²SCAN+rVV10's value. RPBE, without dispersion, has the same sign as r²SCAN+rVV10."}, {"quantity": "energy of the whole removal from this site by that reagent", "definition": "[the starting surface] + 2 SiH₄ → [the surface without its Ga atom and 3 F] + GaH₂F + 2 SiH₃F", "eV": {"r²SCAN+rVV10": 3.49, "HSE06-D3(BJ)": 3.01, "rev-vdW-DF2": 2.48, "RPBE": 1.17, "ωB97M-V": 3.19}, "agreement": "The 4 methods with dispersion agree on the sign, and span 1.01 eV, or 29% of r²SCAN+rVV10's value. RPBE, without dispersion, has the same sign as r²SCAN+rVV10."}], "notes": ["In the search for the surface with 1 H on its Ga atom and 1 F fewer, the learned potential met a form 2.78 eV below its own lowest, in which a ligand broke up or bonded to another atom than a metal's, and which DFT didn't calculate. That form was passed over, so the state may be metastable.", "In the search for the surface with 2 H on its Ga atom and 2 F fewer, the learned potential met a form 2.92 eV below its own lowest, in which a ligand broke up or bonded to another atom than a metal's, and which DFT didn't calculate. That form was passed over, so the state may be metastable.", "The energies of leaving and removal are to the vacancy at the atom's own site. Adding the energy of healing gives them once its neighbours have moved."], "states": {"about": "All of these are r²SCAN+rVV10's, unless a key names another method. An atom's number is its place in the cell, and a bonded neighbour is any atom within about 1.3 times the sum of the covalent radii. A slab's gap and edges are those of the whole thin slab at its k-points, surface states and underside included, so they aren't the material's own. Where a molecule has no bound empty level, its LUMO is a state of its box. The dipole is the whole cell's, and is positive where its positive end is on top. Numbers differ from state to state. Positions are those of the reacting atom, its ligands and their bonded neighbours, or of the atoms around a vacancy, with the vacuum along +z.", "each": [{"state": "the starting surface", "formula": "Ga₄₈F₁₄₄", "bonded_neighbours_Å": {"Ga44": "F173 1.83, F96 1.84, F172 1.84, F171 1.85, F175 1.85"}, "bonds_that_tie_it_to_the_surface_Å": {"Ga44": [1.83, 1.84, 1.84, 1.85, 1.85]}, "bader_charges_e": {"Ga44": 2.23}, "gap_eV": {"r²SCAN+rVV10": 4.49, "HSE06-D3(BJ)": 6.03}, "band_edges_from_the_vacuum_eV": {"r²SCAN+rVV10": {"highest_filled": -10.25, "lowest_empty": -5.76}, "HSE06-D3(BJ)": {"highest_filled": -11.43, "lowest_empty": -5.4}}, "dipole_e_Å": 0.0, "positions_Å": "Ga44 1.17 7.77 14.68; F96 -0.48 7.32 15.37; F171 2.97 8.10 14.45; F172 1.01 9.45 15.44; F173 0.60 8.18 12.99; F175 1.55 5.98 14.48"}, {"state": "the surface with 1 H on its Ga atom and 1 F fewer", "formula": "Ga₄₈HF₁₄₃", "other_starts_relaxed_by_dft_lie_higher_by_eV": [0.0, 0.33], "bonded_neighbours_Å": {"Ga44": "H192 1.58, F96 1.86, F172 1.86, F171 1.90, F174 1.91"}, "bonds_that_tie_it_to_the_surface_Å": {"Ga44": [1.86, 1.86, 1.9, 1.91]}, "ligands'_bonds_to_metal_atoms_Å": ["H: H192–Ga44 1.58, H192–Ga46 1.99"], "rise_from_its_starting_place_Å": 0.0, "bader_charges_e": {"Ga44": 1.98, "H192": -0.4}, "gap_eV": {"r²SCAN+rVV10": 4.44, "HSE06-D3(BJ)": 5.83}, "dipole_e_Å": 0.02}, {"state": "the surface with 2 H on its Ga atom and 2 F fewer", "formula": "Ga₄₈H₂F₁₄₂", "other_starts_relaxed_by_dft_lie_higher_by_eV": [0.0, 0.06, 0.13], "bonded_neighbours_Å": {"Ga44": "H191 1.53, H192 1.91, F171 1.92, F170 1.94, F172 1.95, F174 2.11"}, "bonds_that_tie_it_to_the_surface_Å": {"Ga44": [1.92, 1.94, 1.95, 2.11]}, "ligands'_bonds_to_metal_atoms_Å": ["H: H191–Ga44 1.53", "H: H192–Ga15 1.60, H192–Ga44 1.91"], "rise_from_its_starting_place_Å": 0.39, "bader_charges_e": {"Ga44": 1.8, "H191": -0.3, "H192": -0.43, "sum over the ligands": -0.73}, "gap_eV": {"r²SCAN+rVV10": 3.38, "HSE06-D3(BJ)": 4.39}, "band_edges_from_the_vacuum_eV": {"r²SCAN+rVV10": {"highest_filled": -8.88, "lowest_empty": -5.5}, "HSE06-D3(BJ)": {"highest_filled": -9.52, "lowest_empty": -5.13}}, "dipole_e_Å": 0.34, "positions_Å": "Ga15 -2.18 7.79 15.15; Ga44 1.23 7.75 15.07; F170 3.02 8.09 14.41; F171 0.88 9.61 15.37; F172 0.72 8.01 13.21; F174 1.47 5.76 14.40; H191 1.48 7.26 16.50; H192 -0.64 7.39 15.20"}, {"state": "H₂", "formula": "H₂", "bonded_neighbours_Å": {"H1": "H2 0.74"}, "bader_charges_e": {"H1": 0.0, "H2": 0.0}}, {"state": "HF", "formula": "HF", "bonded_neighbours_Å": {"H1": "F2 0.92"}, "bader_charges_e": {"H1": 0.72, "F2": -0.72}}, {"state": "the surface without its Ga atom and 3 F", "formula": "Ga₄₇F₁₄₁", "other_starts_relaxed_by_dft_lie_higher_by_eV": [0.08, 0.1, 0.12, 0.19], "bonded_neighbours_Å": {"F170": "Ga40 1.77", "F172": "Ga44 1.72", "F95": "Ga15 1.73", "Ga47": "F180 1.72, F158 1.84, F173 1.89, F166 1.92, F76 1.93", "Ga44": "F172 1.72, F168 1.85, F169 1.89, F98 1.91, F171 1.92", "Ga45": "F179 1.72, F140 1.83, F127 1.86, F148 1.94, F167 1.97", "Ga31": "F174 1.86, F138 1.87, F141 1.90, F139 1.91, F137 1.92, F140 1.94"}, "gap_eV": {"r²SCAN+rVV10": 4.33, "HSE06-D3(BJ)": 5.87}, "dipole_e_Å": 0.64, "positions_Å": "Ga31 8.52 7.81 14.83; Ga44 1.09 4.17 14.93; Ga45 5.00 7.67 15.12; Ga47 1.45 11.27 14.92; F95 12.64 7.85 16.36; F170 0.66 8.26 12.97; F172 1.39 5.84 15.25"}, {"state": "GaH₂F", "formula": "GaH₂F", "bonded_neighbours_Å": {"Ga1": "H3 1.53, H2 1.53, F4 1.75"}, "bader_charges_e": {"Ga1": 1.41, "H2": -0.34, "H3": -0.34, "F4": -0.74}, "homo_lumo_gap_eV": {"r²SCAN+rVV10": 5.82, "HSE06-D3(BJ)": 6.61}, "positions_Å": "Ga1 7.77 7.92 7.74; H2 9.30 7.97 7.71; H3 6.69 7.45 6.76; F4 7.09 8.55 9.23"}, {"state": "GaF₃", "formula": "GaF₃", "bonded_neighbours_Å": {"Ga1": "F4 1.72, F2 1.72, F3 1.72"}, "bader_charges_e": {"Ga1": 2.07, "F4": -0.69}}, {"state": "the surface without its Ga atom and 3 F, with its other metal atoms free to change sites", "formula": "Ga₄₇F₁₄₁", "other_starts_relaxed_by_dft_lie_higher_by_eV": [0.74, 0.94, 0.95, 1.15, 1.26], "bonded_neighbours_Å": {"F172": "Ga45 1.95, Ga44 1.96", "Ga45": "F95 1.85, F170 1.86, F169 1.90, F172 1.95, F97 1.98, F96 1.99", "F169": "Ga45 1.90, Ga47 1.97", "F170": "Ga45 1.86, Ga40 1.89", "F95": "Ga45 1.85, Ga15 1.92", "Ga15": "F174 1.71, F179 1.89, F99 1.90, F177 1.91, F95 1.92", "Ga31": "F139 1.72, F138 1.84, F137 1.90, F166 1.91, F127 2.01", "Ga16": "F102 1.85, F101 1.87, F100 1.89, F177 1.90, F99 1.91, F98 1.93"}, "gap_eV": {"r²SCAN+rVV10": 4.44, "HSE06-D3(BJ)": 5.98}, "dipole_e_Å": 0.3}, {"state": "(GaH₂F)₂", "formula": "Ga₂H₄F₂", "bonded_neighbours_Å": {"Ga1": "H2 1.53, H3 1.53, F8 1.93, F4 1.94", "Ga5": "H7 1.53, H6 1.53, F4 1.93, F8 1.94"}, "bader_charges_e": {"Ga1": 1.47, "Ga5": 1.47, "H7": -0.35, "F8": -0.77}}, {"state": "SiH₄", "formula": "SiH₄", "bonded_neighbours_Å": {"Si1": "H2 1.48, H4 1.48, H3 1.48, H5 1.48"}, "bader_charges_e": {"Si1": 2.77, "H5": -0.69}}, {"state": "SiH₃F", "formula": "SiH₃F", "bonded_neighbours_Å": {"Si1": "H3 1.48, H2 1.48, H4 1.48, F5 1.60"}, "bader_charges_e": {"Si1": 2.96, "H4": -0.7, "F5": -0.87}}]}, "run_times": ["r²SCAN+rVV10 relaxation in our DFT code, with the learned potential PET-MAD choosing the steps, 19 runs (188 to 192 atoms): 59 to 409 s each on 16 vCPUs (AMD EPYC, AMD EPYC 9755, Intel Xeon).", "r²SCAN+rVV10 single point in our DFT code, with a search for lower electronic states, 19 runs (188 to 192 atoms): 98 to 512 s each on 16 vCPUs (AMD EPYC, AMD EPYC 9755, Intel Xeon).", "search for low forms with the learned potential PET-MAD and D3(BJ), 7 runs (188 to 192 atoms): 2,524 to 5,317 s each on 16 vCPUs (AMD EPYC, Intel Xeon).", "search for low forms with the learned potential PET-MAD and D3(BJ) (192 atoms): 2,441 s on 32 vCPUs (Intel Xeon).", "rev-vdW-DF2 single point in our DFT code, with a search for lower electronic states, 5 runs (188 to 192 atoms): 71 to 220 s each on 16 vCPUs (AMD EPYC, AMD EPYC 9755, Intel Xeon).", "RPBE single point in our DFT code, with a search for lower electronic states, 5 runs (188 to 192 atoms): 50 to 272 s each on 16 vCPUs (AMD EPYC, AMD EPYC 9755, Intel Xeon).", "HSE06-D3(BJ) single point in our DFT code, with a search for lower electronic states, 2 runs (188 to 192 atoms): 20 to 21 s each on one H200.", "ωB97M-V single point in our DFT code, with a search for lower electronic states (192 atoms): 58 s on one H200.", "HSE06-D3(BJ) single point in our DFT code, with a search for lower electronic states (192 atoms): 1,474 s on 16 vCPUs (Intel Xeon).", "a run of our DFT code that needed more memory (192 atoms): 707 s on 16 vCPUs (AMD EPYC).", "ωB97M-V single point in our DFT code, with a search for lower electronic states (192 atoms): 2,186 s on 32 vCPUs (Intel Xeon).", "HSE06-D3(BJ) single point in our DFT code, with a search for lower electronic states, 2 runs (188 to 192 atoms): 21 to 26 s each on one H100.", "ωB97M-V single point in our DFT code, with a search for lower electronic states, 3 runs (188 to 192 atoms): 59 to 64 s each on one H100.", "search for a molecule's low forms with the learned potential OrbMol-v2, 7 runs (2 to 7 atoms): 13 to 29 s each on 8 vCPUs (AMD EPYC).", "r²SCAN+rVV10 relaxation of a molecule in our DFT code, with the learned potential OrbMol-v2 choosing the steps, 7 runs (2 to 8 atoms): 10 to 37 s each on 16 vCPUs (AMD EPYC).", "r²SCAN+rVV10 single point of a molecule in our DFT code, with a search for lower electronic states, 7 runs (2 to 8 atoms): 29 to 86 s each on 8 vCPUs (AMD EPYC, Intel Xeon).", "rev-vdW-DF2 single point of a molecule in our DFT code, with a search for lower electronic states, 7 runs (2 to 8 atoms): 16 to 44 s each on 8 vCPUs (AMD EPYC, Intel Xeon).", "RPBE single point of a molecule in our DFT code, with a search for lower electronic states, 7 runs (2 to 8 atoms): 8 to 17 s each on 8 vCPUs (AMD EPYC).", "HSE06-D3(BJ) single point of a molecule in our DFT code, with a search for lower electronic states, 6 runs (2 to 5 atoms): 19 to 42 s each on 8 vCPUs (AMD EPYC).", "ωB97M-V single point of a molecule in our DFT code, with a search for lower electronic states, 6 runs (2 to 5 atoms): 61 to 215 s each on 8 vCPUs (AMD EPYC).", "HSE06-D3(BJ) single point of a molecule in our DFT code, with a search for lower electronic states (8 atoms): 10 s on one H200.", "ωB97M-V single point of a molecule in our DFT code, with a search for lower electronic states (8 atoms): 15 s on one H200.", "r²SCAN+rVV10 single point of the bulk crystal in our DFT code, with a search for lower electronic states (8 atoms): 5 s on 16 vCPUs (AMD EPYC).", "rev-vdW-DF2 single point of the bulk crystal in our DFT code, with a search for lower electronic states (8 atoms): 5 s on 16 vCPUs (AMD EPYC).", "RPBE single point of the bulk crystal in our DFT code, with a search for lower electronic states (8 atoms): 4 s on 16 vCPUs (AMD EPYC).", "HSE06-D3(BJ) single point of the bulk crystal in our DFT code, with a search for lower electronic states (8 atoms): 56 s on 16 vCPUs (AMD EPYC).", "ωB97M-V single point of the bulk crystal in our DFT code, with a search for lower electronic states (8 atoms): 18 s on one H200."]}